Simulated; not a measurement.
{"formula": "RuGe", "space_group": "P2_13", "property": "electric field gradients and quadrupole couplings", "method": {"name": "r²SCAN", "program": "dft", "known_error": "In our tests on 74 crystals, 83 quadrupole couplings of various elements lay typically 10% from the measured ones, and within 25% four times in five, though small ones can be far off."}, "notes": ["The gradients are for atoms at rest. Vzz is the tensor's principal value of largest size. A coupling is the size of eQVzz/h, for the isotope's tabulated quadrupole moment Q (Stone, IAEA, INDC(NDS)-0833, 2021).", "The remaining notes are on the crystal's structure and ground state.", "In an intermetallic compound, boride, carbide or silicide of a transition metal, the gap in r²SCAN can be too wide as well as too narrow."], "caution": "The crystal's structure or ground state is in some doubt; see the notes after the results.", "structure": {"cell": {"a": 4.854}, "sites": [["Ru", "4a", 0.3727, 0.3727, 0.3727], ["Ge", "4a", 0.6639, 0.6639, 0.6639]], "relaxed_in": "r²SCAN", "starting_structure": "a calculated one from the Materials Project"}, "values": {"sites": {"Ru": {"Vzz_1e21_V_per_m2": 11.5, "asymmetry": 0.0, "isotope": "101Ru", "quadrupole_coupling_size_MHz": 127, "highest_NQR_line_MHz": 38.2}, "Ge": {"Vzz_1e21_V_per_m2": -8.74, "asymmetry": 0.0, "Vzz_axis": "along ⟨111⟩ (towards a neighbouring Ru)", "isotope": "73Ge", "quadrupole_coupling_size_MHz": 41.4, "highest_NQR_line_MHz": 6.9}}}, "ground_state": {"method": "r²SCAN", "program": "dft", "energy_above_hull_meV_per_atom": 7, "magnetic_order": "none"}, "notes_on_the_results": {"notes": ["By Löwdin's projections, Ge's p orbital along the axis of Vzz holds 0.95 electrons, and the two across it 0.86 each on average. These counts move charge from anions to cations, so they compare only between sites with like neighbours, and to about 0.03 electron. So small an imbalance says little about the gradient.", "The remaining notes are on the crystal's structure and ground state.", "Learned potentials relaxed some other structures of this formula and put them higher, and DFT didn't calculate them, so one may still be lower."]}, "run_times": {"this_property": ["r²SCAN single point with electric field gradients (8 atoms, 432 k-points): 9 s on 4 vCPUs (AMD EPYC).", "r²SCAN single point (8 atoms, 432 k-points): 13 s on 4 vCPUs (AMD EPYC).", "Together these used 88 vCPU-seconds."]}}